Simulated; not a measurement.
{"formula": "AgGaGeO4", "space_group": "I-4", "property": "orbital make-up of the electronic states", "method": {"name": "r²SCAN, with Löwdin's projections of the states", "program": "our DFT code", "known_error": "In our tests on 61 crystals, our DFT code and VASP agreed within 0.05 eV on a centre and 1 point on a share nine times in ten, but another choice of orbitals often changes a share by 10 to 60% of itself, and typically moves a centre by 0.1 eV, or by 0.3 for an early metal's d and 0.7 for a metal's p."}, "notes": ["Our DFT code projects the states on free atoms' orbitals, made orthogonal by Löwdin's method, and our own script averages over energy, so counts and shares are approximate.", "A shell's centre is the mean energy of the middle 80% of its filled states, over all its element's atoms, and its marks are the means around their 10% and 90% points. Its count includes its share of the bonds, so a formally empty shell has one too.", "What a shell has below the lowest energy that is counted, as in the 2s bands of N, O and F, is left out, so its count can be short.", "Energies are from the valence-band top, and states are counted down to −12 eV, or −17 for Ga 4s and Ge 4s. A shell may have gaps between its marks, so its centre is a mean and needn't be a level. Weight in a distant band can pull a mark far out, and the centre too.", "The shares of the highest filled and the lowest empty state are means over any states that are degenerate with them. Those within 0.3 eV can differ, since a flatter band nearby can outweigh that state.", "The remaining notes are on the crystal's structure and ground state.", "r²SCAN puts Cu's and Ag's filled d levels too high, so such a compound's gap is typically 0.8 to 1.5 eV too narrow, and can close."], "caution": "Some of these results are doubtful; see the notes after them.", "structure": {"cell": {"a": 5.148, "c": 7.786}, "sites": [["Ag", "2a", 0, 0, 0], ["Ga", "2b", 0, 0, 0.5], ["Ge", "2c", 0, 0.5, 0.25], ["O", "8g", 0.1525, 0.2603, 0.3738]], "relaxed_in": "r²SCAN", "starting_structure": "a calculated one from the Alexandria database"}, "values": {"filled_shells": {"Ag 4d": {"electrons_per_atom": 9.9, "centre_eV": -1.31, "lower_mark_eV": -3.2, "upper_mark_eV": -0.4}, "Ga 4s": {"electrons_per_atom": 0.5, "centre_eV": -6.87, "lower_mark_eV": -8.5, "upper_mark_eV": -4.1}, "Ga 4p": {"electrons_per_atom": 0.8, "centre_eV": -4.41, "lower_mark_eV": -6.5, "upper_mark_eV": -2.3}, "Ge 4s": {"electrons_per_atom": 0.5, "centre_eV": -7.97, "lower_mark_eV": -9.6, "upper_mark_eV": -5.8}, "Ge 4p": {"electrons_per_atom": 1.0, "centre_eV": -4.84, "lower_mark_eV": -6.4, "upper_mark_eV": -2.8}, "O 2p": {"electrons_per_atom": 5.0, "centre_eV": -3.31, "lower_mark_eV": -6.4, "upper_mark_eV": -1.3}}, "shares_within_0.3_eV_of_the_valence_band_top_percent": {"Ag 4d": 63, "O 2p": 33, "Ge 4p": 1, "the rest": 3}, "shares_within_0.3_eV_of_the_conduction_band_bottom_percent": {"Ga 4s": 14, "Ge 4s": 10, "O 2p": 7, "Ga 4p": 1, "Ag 4d": 1, "the rest": 67}, "shares_of_the_highest_filled_state_percent": {"Ag 4d": 60, "O 2p": 37, "Ge 4p": 1, "the rest": 2}, "shares_of_the_lowest_empty_state_percent": {"Ga 4s": 15, "Ge 4s": 10, "O 2p": 4, "Ag 4d": 1, "the rest": 71}}, "ground_state": {"method": "r²SCAN", "program": "our DFT code", "energy_above_hull_meV_per_atom": 67, "magnetic_order": "none"}, "notes_on_the_results": {"notes": ["The rest of the states lies in shells that aren't named, such as most elements' outer s, or in no orbital, as between the atoms. At the conduction-band bottom it is so large that the named shells are a poor description. Most metals' empty p shells aren't projected on, so their neighbours' counts and shares take in part of that weight."]}, "run_times": {"this_property": ["Our DFT code, r²SCAN single point with density of states (7 atoms, 7×7×7 k-mesh, 14×14×14 k-mesh for the density of states): 14 s on 16 vCPUs (AMD EPYC)."]}}